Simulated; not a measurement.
{"stack_from_the_bottom_up": "Os(0001) | W(110)", "subject": "The electrical resistance and the adhesion of a clean, sharp join of two conductors, as at the floor of a via in a chip's wiring.", "series": ["Sharp joins with Os(0001) (what changes is the other conductor, and with it the match of the lattices)", "Sharp joins with W(110) (what changes is the other conductor, and with it the match of the lattices)"], "method": {"structure": "Plane-wave PAW r²SCAN in our DFT code, at 0 K, with a smooth cutoff centred on 540 eV and no spin–orbit coupling. The slab has 145 atoms and 98 Å², with vacuum beyond it and a dipole correction. Its crystals share one plane lattice, at which each bulk was relaxed along the normal. Each lead's outer planes keep that bulk's spacing, and the upper ones move as one block. The rest was relaxed with 10 k-points in the plane and 0.2 eV of Gaussian smearing, without spin.", "search": "The learned potentials PET-MAD-XS and PET-MAD proposed forms, in 360 relaxations and short anneals. Those varied each crystal's translation and twin, and the number of each lead's atoms at its face (by whole formula units), which come from or go to its bulk. 2 of 2 independent searches ended within 0.01 J/m² of PET-MAD's lowest. r²SCAN relaxed 3 forms, and the lowest that kept both leads' crystals whole is given. The faces, their terminations and orientation, and the repeat were chosen, and not searched. The interfaces were kept sharp, so mixing and reaction weren't tried.", "resistance": "Landauer transmission at zero bias between two semi-infinite perfect crystals, from plane-wave PAW DFT in our DFT code, in r²SCAN, PBEsol, LAK (the meta-GGA of Lebeda, Aschebrock and Kümmel) and PBEsol+SOC (with spin–orbit coupling), all on one structure. The junction's potential comes from a slab of 290 atoms, with about 15 Å or more of each crystal, k-points that span 38 Å or more, a Gaussian smearing of 0.1 eV and no search for lower electronic states. Each crystal's potential comes from a bulk run of its own. The plane waves fade out smoothly around 540 eV in r²SCAN, 330 eV in PBEsol, 570 eV in LAK and 330 eV in PBEsol+SOC. The conductance per area, G, is averaged over the electrons' energies at 300 K, with the atoms at rest, and is summed over 50 inequivalent k-points in r²SCAN, on a fixed mesh of 12×8. With G₁ and G₂ the perfect crystals' ballistic conductances, the specific resistance is 1/G − (1/G₁ + 1/G₂)/2, a formula that takes the arriving electrons' directions to be randomised. 1 fΩ m² is 10⁻¹⁵ Ω m².", "adhesion": "The work of adhesion parts two materials. A bare lead is left with a perfect, pure face, for which any atoms come from or go to its bulk. Each half keeps the stack's plane lattice, and was shaken and relaxed by r²SCAN, with no search for reconstructions. The energies are single points with 18 k-points and 0.15 eV of smearing, extrapolated to none, each with a search for lower electronic states, which tries other magnetic orders in r²SCAN only. PBEsol and RPBE use r²SCAN's structures, scaled evenly to their own mean volume of the two leads."}, "checks_and_errors": {"resistance": "This method missed its lab check. On sharp joins of 27 pairs of elemental metals, the main method differed from the resistances measured in cold, mostly sputtered multilayers by a factor of 1.8 on average, with 16 too high, and several off by over threefold. A magnet counted by a quarter of the sum of its two spins' resistances. Without the 4 pairs that mix most in those samples the mean factor was 1.6. Where two pairs' measurements differ by over 75%, it ordered them rightly 83% of the time. Through a layer of h-BN it was many orders of magnitude under the one measurement, whose transferred sheet may not have been in clean contact. We found no usable measurement for a conducting liner, a residue or a compound's join. As a second code, SIESTA with TBtrans repeated 88 of our smaller junctions in PBEsol, on the same structures and by the same formula. Of those, 53 had a liner or residue, and 81 were drawn at random. It gave no result on 2 more. It hadn't finished 2 more. Our DFT code's whole resistance differed from SIESTA's by a median 1.9%, and by at most 17%.", "adhesion": "Works of adhesion missed our lab check, on 12 similar pairs, nearly all with Cu. Clean cells at 0 K differed from the measurements, most of which were made hot, by 99% of their size on average (10 too high).", "our_tests_of_these_stacks": "In 12 stacks, longer leads with refined k-points moved the resistance by under 4%, but by 9% through graphene. In eight, denser k-points moved the work by under 1%. Relaxing 4 Å more of each lead moved the work by up to 3%, and the resistance by up to 4% in six joins and by 5, 9 and 21% through three crystalline films. In 12 joins drawn at random, a search of twice the effort from another seed found a form over 0.01 J/m² lower once, by 0.02 J/m². Another orientation can change both values far more.", "limits": "A real join is often rough, mixed or contaminated. A small repeat has no widely spaced misfit dislocations, and fixes the crystals' orientation and strain."}, "layers_in_r²SCAN": {"lower Os": {"crystal": "hcp", "surface_cells": 15, "principal_strains_in_the_plane_percent": [1.0, 0.0], "strain_along_the_normal_percent": -0.3}, "upper W": {"crystal": "bcc", "surface_cells": 14, "principal_strains_in_the_plane_percent": [0.0, -1.0], "strain_along_the_normal_percent": 0.4, "least_angle_between_its_closest_rows_and_those_of_the_crystal_below_deg": 11}, "atoms_added_to_the_lower_and_the_upper_lead's_perfect_face": [0, 0]}, "resistance": {"by_method": {"r²SCAN": {"specific_resistance_fOhm_m2": 1.25, "conductance_per_fOhm_m2": 0.453, "perfect_crystal's_ballistic_conductance_per_fOhm_m2": {"lower Os": 1.43, "upper W": 0.818}, "percent_of_channels_reflected": {"lower Os": 68.3, "upper W": 44.6}, "percent_that_must_reflect_for_want_of_a_channel_at_the_same_wavevector_of_this_cell": {"lower Os": 43.0, "upper W": 0.0}, "change_in_the_resistance_on_every_other_k_point_percent": -1.3}, "PBEsol": {"specific_resistance_fOhm_m2": 1.16, "conductance_per_fOhm_m2": 0.4841, "perfect_crystal's_ballistic_conductance_per_fOhm_m2": {"lower Os": 1.43, "upper W": 0.9}, "percent_of_channels_reflected": {"lower Os": 66.2, "upper W": 46.2}, "percent_that_must_reflect_for_want_of_a_channel_at_the_same_wavevector_of_this_cell": {"lower Os": 38.0, "upper W": 1.0}, "change_in_the_resistance_on_every_other_k_point_percent": -1.6}, "LAK": {"specific_resistance_fOhm_m2": 1.39, "conductance_per_fOhm_m2": 0.4084, "perfect_crystal's_ballistic_conductance_per_fOhm_m2": {"lower Os": 1.41, "upper W": 0.712}, "percent_of_channels_reflected": {"lower Os": 71.0, "upper W": 42.7}, "percent_that_must_reflect_for_want_of_a_channel_at_the_same_wavevector_of_this_cell": {"lower Os": 49.0, "upper W": 0.0}, "change_in_the_resistance_on_every_other_k_point_percent": -2.2}, "PBEsol+SOC": {"specific_resistance_fOhm_m2": 1.35, "conductance_per_fOhm_m2": 0.4214, "perfect_crystal's_ballistic_conductance_per_fOhm_m2": {"lower Os": 1.37, "upper W": 0.764}, "percent_of_channels_reflected": {"lower Os": 69.3, "upper W": 44.8}, "percent_that_must_reflect_for_want_of_a_channel_at_the_same_wavevector_of_this_cell": {"lower Os": 44.0, "upper W": 0.0}, "change_in_the_resistance_on_every_other_k_point_percent": 0.0}}, "range_across_methods_as_percent_of_their_mean": 17.9, "what_it_adds_to_a_via_of_10_by_10_nm_in_r²SCAN_ohm": 12.5, "specific_resistance_if_the_join_scattered_every_electron_at_random_from_r²SCAN's_leads_fOhm_m2": 0.961}, "adhesion": {"lower Os | upper W": {"work_of_adhesion_J_m2": {"r²SCAN": 5.59, "PBEsol": 5.81, "RPBE": 4.84}, "work_functions_of_the_parted_faces_in_r²SCAN_eV": {"lower half": 5.28, "upper half": 4.89}}}, "with_copper_for_comparison": {"Os(0001) | Cu(111)": {"specific_resistance_fOhm_m2": {"r²SCAN": 1.41, "PBEsol": 1.38, "LAK": 1.51, "PBEsol+SOC": 1.36}, "work_of_adhesion_J_m2": {"r²SCAN": 3.6, "PBEsol": 3.83, "RPBE": 2.84}}, "Cu(111) | W(110)": {"specific_resistance_fOhm_m2": {"r²SCAN": 3.02, "PBEsol": 2.52, "LAK": 4.1, "PBEsol+SOC": 2.96}, "work_of_adhesion_J_m2": {"r²SCAN": 3.84, "PBEsol": 4.06, "RPBE": 3.1}}}, "bonds_and_charges_in_r²SCAN": {"lower Os | upper W": {"spacing_of_the_two_first_layers_A": 2.32, "their_ranges_of_heights_A": [0.15, 0.11], "pairs_of_the_two_materials": {"Os-W": {"shortest_A": 2.5, "within_3.47_A": {"per_nm2": 47.8, "mean_A": 2.93}}}, "atoms_at_the_interface": {"lower Os": {"Os": {"atoms": 15, "mean_bader_charge_e": -0.25}}, "upper W": {"W": {"atoms": 14, "mean_bader_charge_e": 0.25}}}}, "the leads' deeper relaxed planes": {"lower Os": {"Os": {"atoms": 30, "mean_bader_charge_e": 0.0}}, "upper W": {"W": {"atoms": 28, "mean_bader_charge_e": 0.01}}}, "net_bader_charge_e_per_nm2": {"lower Os": -3.7, "upper W": 3.7}}, "structure": {"about": "The relaxed slab. Its first 30 atoms and its next 28 are perfect crystal, which the lower and the upper lead continue.", "cell_A": [[8.2239, 0.0, 0.0], [1.4469, 11.9658, 0.0], [0.0, 0.0, 34.0]], "atoms_A": [["Os", -0.001, 0.001, 8.653], ["Os", 6.868, 2.394, 8.653], ["Os", 5.512, 4.787, 8.653], ["Os", 4.157, 7.181, 8.653], ["Os", 2.801, 9.574, 8.653], ["Os", 2.74, 0.001, 8.653], ["Os", 1.385, 2.394, 8.653], ["Os", 8.254, 4.787, 8.653], ["Os", 6.898, 7.181, 8.653], ["Os", 5.543, 9.574, 8.653], ["Os", 5.482, 0.001, 8.653], ["Os", 4.126, 2.394, 8.653], ["Os", 2.771, 4.787, 8.653], ["Os", 1.416, 7.181, 8.653], ["Os", 8.284, 9.574, 8.653], ["Os", 2.813, 11.167, 6.5], ["Os", 8.235, 1.594, 6.5], ["Os", 6.88, 3.988, 6.5], ["Os", 5.524, 6.381, 6.5], ["Os", 4.169, 8.774, 6.5], ["Os", 5.555, 11.167, 6.5], ["Os", 2.752, 1.594, 6.5], ["Os", 1.397, 3.988, 6.5], ["Os", 8.265, 6.381, 6.5], ["Os", 6.91, 8.774, 6.5], ["Os", 8.296, 11.167, 6.5], ["Os", 5.494, 1.594, 6.5], ["Os", 4.138, 3.988, 6.5], ["Os", 2.783, 6.381, 6.5], ["Os", 1.427, 8.774, 6.5], ["W", 6.014, 4.652, 24.187], ["W", 6.911, 7.216, 24.187], ["W", 7.808, 9.78, 24.187], ["W", 7.259, 0.379, 24.187], ["W", 8.157, 2.943, 24.187], ["W", 0.83, 5.507, 24.187], ["W", 1.728, 8.071, 24.187], ["W", 2.625, 10.635, 24.187], ["W", 2.076, 1.233, 24.187], ["W", 2.973, 3.797, 24.187], ["W", 3.871, 6.361, 24.187], ["W", 4.768, 8.926, 24.187], ["W", 5.665, 11.49, 24.187], ["W", 5.116, 2.088, 24.187], ["W", 4.493, 4.225, 26.437], ["W", 5.391, 6.789, 26.437], ["W", 6.288, 9.353, 26.437], ["W", 7.186, 11.917, 26.437], ["W", 6.636, 2.515, 26.437], ["W", 7.534, 5.079, 26.437], ["W", 8.431, 7.643, 26.437], ["W", 9.329, 10.208, 26.437], ["W", 0.555, 0.806, 26.437], ["W", 1.453, 3.37, 26.437], ["W", 2.35, 5.934, 26.437], ["W", 3.248, 8.498, 26.437], ["W", 4.145, 11.062, 26.437], ["W", 3.596, 1.661, 26.437], ["Os", 2.783, 11.102, 15.148], ["Os", 8.215, 1.657, 15.097], ["Os", 6.792, 3.954, 15.087], ["Os", 5.595, 6.29, 15.036], ["Os", 4.28, 8.739, 15.166], ["Os", 5.601, 11.149, 15.19], ["Os", 2.646, 1.56, 15.126], ["Os", 1.347, 4.081, 15.062], ["Os", 8.313, 6.411, 15.076], ["Os", 7.008, 8.714, 15.084], ["Os", 8.349, 11.166, 15.107], ["Os", 5.463, 1.585, 15.155], ["Os", 4.023, 3.926, 15.048], ["Os", 2.862, 6.434, 15.051], ["Os", 1.447, 8.728, 15.129], ["Os", 0.004, 0.02, 12.981], ["Os", 6.834, 2.384, 12.94], ["Os", 5.473, 4.751, 12.932], ["Os", 4.21, 7.204, 12.947], ["Os", 2.838, 9.563, 12.984], ["Os", 4.188, 11.943, 13.006], ["Os", 1.358, 2.419, 12.959], ["Os", 8.223, 4.777, 12.915], ["Os", 6.919, 7.171, 12.939], ["Os", 5.578, 9.592, 12.98], ["Os", 5.48, 0.008, 12.978], ["Os", 4.09, 2.358, 12.966], ["Os", 2.751, 4.8, 12.926], ["Os", 1.446, 7.181, 12.941], ["Os", 8.309, 9.584, 12.967], ["Os", 2.817, 11.163, 10.822], ["Os", 8.229, 1.598, 10.8], ["Os", 6.863, 3.979, 10.793], ["Os", 5.529, 6.376, 10.788], ["Os", 4.186, 8.789, 10.808], ["Os", 5.558, 11.172, 10.811], ["Os", 2.736, 1.583, 10.811], ["Os", 1.384, 3.993, 10.791], ["Os", 8.274, 6.383, 10.801], ["Os", 6.92, 8.781, 10.804], ["Os", 8.3, 11.173, 10.809], ["Os", 5.479, 1.587, 10.803], ["Os", 4.117, 3.973, 10.789], ["Os", 2.797, 6.395, 10.795], ["Os", 1.44, 8.782, 10.818], ["W", 3.107, 8.468, 17.426], ["W", 4.132, 11.076, 17.416], ["W", 0.578, 0.752, 17.448], ["W", 3.733, 1.698, 17.42], ["W", 4.665, 4.295, 17.439], ["W", 5.304, 6.88, 17.456], ["W", 6.189, 9.381, 17.447], ["W", 7.186, 11.897, 17.426], ["W", 6.722, 2.477, 17.405], ["W", 7.561, 5.089, 17.351], ["W", 8.36, 7.698, 17.427], ["W", 9.292, 10.221, 17.451], ["W", 1.494, 3.254, 17.44], ["W", 2.231, 5.84, 17.409], ["W", 0.815, 5.495, 19.678], ["W", 1.694, 8.056, 19.692], ["W", 2.614, 10.619, 19.694], ["W", 2.101, 1.215, 19.69], ["W", 2.997, 3.79, 19.667], ["W", 3.849, 6.363, 19.676], ["W", 4.733, 8.946, 19.697], ["W", 5.662, 11.503, 19.692], ["W", 5.146, 2.096, 19.69], ["W", 6.035, 4.662, 19.689], ["W", 6.891, 7.223, 19.684], ["W", 7.784, 9.79, 19.7], ["W", 7.265, 0.378, 19.7], ["W", 8.173, 2.936, 19.682], ["W", 7.534, 5.079, 21.928], ["W", 8.423, 7.641, 21.929], ["W", 9.324, 10.205, 21.933], ["W", 0.558, 0.804, 21.931], ["W", 1.458, 3.366, 21.925], ["W", 2.346, 5.927, 21.929], ["W", 3.238, 8.494, 21.937], ["W", 4.144, 11.064, 21.942], ["W", 3.601, 1.665, 21.934], ["W", 4.497, 4.228, 21.929], ["W", 5.384, 6.791, 21.926], ["W", 6.282, 9.353, 21.935], ["W", 7.186, 11.919, 21.938], ["W", 6.642, 2.518, 21.933]]}, "run_times": ["r²SCAN relaxation of a bulk crystal, in our DFT code (2 atoms): 9 s on 16 vCPUs (Intel Xeon).", "r²SCAN relaxation of a bulk crystal, in our DFT code (1 atoms): 5 s on 8 vCPUs (AMD EPYC).", "r²SCAN relaxation of the bulk crystals on their common plane lattice, in our DFT code (2 atoms): 45 s on 16 vCPUs (AMD EPYC).", "search for the stack's forms with the learned potentials PET-MAD-XS and PET-MAD, 2 runs (145 atoms): 754 to 785 s each on 16 vCPUs (AMD EPYC).", "r²SCAN relaxation of the stack, in our DFT code, 3 runs (144 to 145 atoms): 1,044 to 2,367 s each on 32 vCPUs (AMD EPYC 9755, Intel Xeon).", "r²SCAN single point of a strained bulk crystal, in our DFT code, 2 runs (1 to 2 atoms): 62 to 148 s each on 16 vCPUs (Intel Xeon).", "r²SCAN single point, in our DFT code (145 atoms): 96 s on one H100.", "r²SCAN relaxation of one of the parted halves, in our DFT code, 2 runs (70 to 75 atoms): 227 to 461 s each on 16 vCPUs (Intel Xeon).", "r²SCAN single point, in our DFT code, 2 runs (70 to 75 atoms): 1,756 to 3,778 s each on 16 vCPUs (AMD EPYC, Intel Xeon).", "PBEsol relaxation of a bulk crystal, in our DFT code, 2 runs (1 to 2 atoms): 5 to 18 s each on 16 vCPUs (AMD EPYC, Intel Xeon).", "PBEsol single point, in our DFT code, 2 runs (70 to 75 atoms): 542 to 1,206 s each on 16 vCPUs (AMD EPYC, Intel Xeon).", "RPBE relaxation of a bulk crystal, in our DFT code, 2 runs (1 to 2 atoms): 6 to 20 s each on 16 vCPUs (AMD EPYC, Intel Xeon).", "RPBE single point, in our DFT code, 2 runs (70 to 75 atoms): 979 to 1,944 s each on 16 vCPUs (AMD EPYC, Intel Xeon).", "PBEsol single point, in our DFT code (145 atoms): 55 s on one H100.", "RPBE single point, in our DFT code (145 atoms): 54 s on one H100.", "r²SCAN transmission in our DFT code (290 atoms): 251 s on one H100.", "PBEsol transmission in our DFT code (290 atoms): 199 s on one H100.", "LAK transmission in our DFT code (290 atoms): 277 s on one H100.", "PBEsol+SOC transmission in our DFT code (290 atoms): 989 s on one H100."]}